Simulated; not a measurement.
{"formula": "CaAu3Ga4", "space_group": "P4/mmm", "property": "plasma frequency and Fermi velocity", "method": {"name": "r²SCAN", "program": "The DFT code and BoltzTraP2 26.3.1", "known_error": "In our tests on 28 metals, its plasma frequencies missed the measured ones by 13% in the median and were mostly too high, most of all in the magnets Fe and FeSn, at 1.7 and 2.6 times the measured."}, "notes": ["BoltzTraP2 interpolated the bands from 312 irreducible k-points. The sums over the Fermi surface are at 300 K, without spin–orbit coupling. The plasma frequency is Drude's, unscreened. All electrons are taken to have one mean free path λ, which isn't calculated. Correlations that make electrons heavier are left out."], "structure": {"cell": {"a": 4.24, "c": 8.86}, "sites": [["Ca", "1a", 0, 0, 0], ["Au", "1b", 0, 0, 0.5], ["Au", "2h", 0.5, 0.5, 0.1538], ["Ga", "4i", 0, 0.5, 0.3245]], "relaxed_in": "r²SCAN", "starting_structure": "a calculated one from the Alexandria database"}, "values": {"plasma_frequency_eV": 6.35, "rms_fermi_velocity_1e5_m_per_s": 9.46, "resistivity_times_mean_free_path_1e-16_ohm_m2": 11.9, "lowest_plasma_frequency_eV": 5.06, "highest_plasma_frequency_eV": 6.91, "resistivity_times_mean_free_path_along_best_axis_1e-16_ohm_m2": 10.1, "resistivity_times_mean_free_path_along_worst_axis_1e-16_ohm_m2": 19.0}, "ground_state": {"method": "r²SCAN", "program": "dft", "energy_above_hull_meV_per_atom": 9, "magnetic_order": "none"}, "notes_on_the_results": {"notes": ["The plasma frequency is 6.91 eV in the ab plane and 5.06 along c, with a root mean square of 6.35. On their own k-mesh, these sums have 0.34 states per eV and atom at the Fermi level.", "The resistivity times λ is 10.1 × 10⁻¹⁶ Ω m² in the ab plane and 19.0 along c, with a harmonic mean of 11.9."]}, "run_times": {"this_property": ["r²SCAN single point with band energies, 2 runs (8 atoms, 294 k-points): 19 s (bands at 60 k-points) and 27 s (bands at 126 k-points) on 4 vCPUs (AMD EPYC).", "r²SCAN single point with band energies, 3 runs (8 atoms, 294 k-points): from 7 s to 11 s (both of those: bands at 320 k-points) on 16 vCPUs (AMD EPYC), summing to 29 s.", "BoltzTraP2, band interpolation and Boltzmann transport, 3 runs (8 atoms, 5 bands): from 12 s (126 irreducible k-points) to 14 s (60 irreducible k-points) on 4 vCPUs, summing to 38 s.", "Together these used 13 vCPU-minutes."]}}